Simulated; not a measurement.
{"film": "amorphous In₂O₃", "defect": "one added H", "method": "Plane-wave PAW DFT in VASP 6.6.1, with the potentials In_d, Ga_d_GW, Zn, O and H, at 450 eV, in a periodic amorphous cell of about 72 metal atoms, made self-consistent at the one k-point (¼, ¼, ¼). Each run begins with a rough one in PBEsol, which in a charged cell gives a BRMIX warning, as it starts from neutral atoms. Every run is a single point at a structure that r²SCAN relaxed in our DFT code, in a cell that a learned potential had quenched. A defect's structure is a minimum from a search about one site. It needn't be the lowest there, nor its charge the stable one. The cell has one defect for about 100 O, and a uniform background cancels any charge. Its O are matched to the perfect film's by the least movement, which also names any vacant site, and a distance from the defect is from the nearest of that site and its H. r²SCAN and LAK are meta-GGAs, and HSE06 is a screened hybrid. A shift is a core electron's binding energy, as XPS sees it, less its element's mean in the perfect cell. An initial-state shift has no hole, and is that of the depth of r²SCAN's 1s level, for the metals too. A shift with the hole comes from the cost in total energy of taking an electron from one atom's O 1s, In 3d, Ga 2p or Zn 2p shell and out of the cell, while the valence electrons relax, without spin, and the atoms and the other core electrons are held. That cost less the 1s level's depth is set against its mean over eight O, or two atoms of that metal, drawn at random from the perfect cell, and the difference is added to the initial-state shift. A defect's cell is aligned with the perfect one on the levels of the half of the atoms that lie furthest from the defect. The atoms described are any hydroxyl's O, the nearest metal to any H on metal and, where electrons are trapped, the nearby metal or pair of metals whose spheres gain most s electrons in r²SCAN. Beside an H, those must also match the metals that hold the electrons in our DFT code. If that leaves no O or no metal, the most changed one is added, which is that within 4 Å whose 1s level the defect moves most, up or down. In, Ga and Zn count as bonded to O within 2.65, 2.35 and 2.5 Å, and to H within 2.45, 2.2 and 2.25, and H to O within 1.3.", "film's_making": "The film is modelled by 7 cubic, periodic and stoichiometric cells of 180 atoms, with no surface and no hydrogen of their own. A learned potential cooled each from a melt, at 30 K/ps from 1,900 to 700 K, at no pressure. Most compositions were cooled more slowly, but those like this one then tend to crystallise. 5 more of this film's cells were dropped for beginning to crystallise. r²SCAN relaxed the cells to zero pressure, though a cube keeps a shear stress of about 1 GPa, and aged them: it put a vacancy (neutral, and +2) or a proton at each O, or a hydride beside each metal atom, relaxed, undid that and relaxed again, and kept any form that was over 0.04 eV lower with no O–O or metal–metal bond. A wider search can still find lower ones. A sputtered or ALD film isn't made so, and its structure may differ.", "known_errors": "An initial-state shift can have the wrong sign beside a defect: in our first 450 or so defects, r²SCAN's hole added 0.4 to 1.0 eV at a hydroxyl, and took 0.3 to 1.0 eV from a metal with trapped electrons, 0.2 ± 0.1 from a hydride's metal and 0.1 ± 0.2 from an O beside a vacancy. Beside a charged defect that was alone, with no free carriers, the shifts would be roughly 0.2 eV higher for each positive charge and lower for each negative one, which can be 100% of them, and that isn't added. The few drawn atoms leave the zero of the shifts with a hole unsure by about 0.04 eV, or 8% of a shift of 0.5 eV. In five defects' cells, a cutoff of 600 eV or four k-points moved r²SCAN's shifts by at most 0.01 eV, or 2% of their mean size. Between gases, such shifts were within about 5% of those of PySCF with all electrons, though each metal had only two or three gases. No larger cell was tried, and no second code has repeated a film.", "lab_check": "Against hydroxyls' measured O 1s shifts in eight crystalline hydroxides and oxyhydroxides, r²SCAN's were 14% (0.16 eV) off on average, mostly too small, which passes our bar of 25%. LAK's and HSE06's were 12% off. In amorphous InGaZnO₄, ZnGa₂O₄ and ZnAl₂O₄, seven separations of O 1s from a metal's line, less the same in that metal's own oxide, were 92% (0.23 eV) off in r²SCAN, which misses that bar, though the sources themselves scatter by 0.1 to 0.3 eV. The shifts of metal–metal bonds in GaSe and InSe had the right sign and were 33% too small, but are too few for a test. No shift at a vacancy or a hydride was checked.", "series": "XPS shifts: added H atoms in amorphous In₂O₃", "cell": {"name": "cell 2, site 78, from a later search", "atoms_with_no_defect": "In72 O108", "side_Å": 13.55, "film's_density_g/cm³": 6.77}, "charge": "−1", "hydrogen_is": "a hydroxyl", "atoms_within_4_Å_of_the_defect_or_described_below,_by_their_numbers_in_this_cell,_xyz_in_Å": "H 180: 0.00 0.00 0.00; O 78: -0.81 0.28 0.46; O 131: 1.39 -1.20 0.89; O 94: -0.11 0.92 -2.32; In 23: 0.01 -0.70 2.42; In 69: -2.30 -0.94 -0.66; In 28: -1.21 2.21 -0.79; In 35: 2.70 -0.16 -0.41; O 153: 1.65 -1.42 -1.79; O 167: 0.69 2.76 -0.09; In 68: 0.74 -2.87 -0.39; O 148: -1.46 -2.84 -0.12; In 64: 1.10 2.39 1.91; In 44: -0.32 -1.20 -3.03; O 117: -2.62 0.83 -1.83; O 106: 1.11 0.88 3.36; O 124: 3.14 1.52 1.09; O 75: -1.68 0.38 3.28; O 171: -2.75 2.48 0.60; In 33: 1.54 1.95 -2.99; O 169: -1.26 -2.32 2.90; O 112: 3.18 1.41 -1.82; O 103: -3.70 -1.08 0.85", "about_this_form": ["In r²SCAN this form's highest filled level lies over the conduction edge or within 0.3 eV of it, so in a larger cell the band may take its electrons.", "The perfect film here is a lower form of the cell, to which the search for this defect led, though the drawn atoms are the first form's.", "Its H is bonded as at charge +1, and metals nearby trap the two further electrons. Except in Ga-rich films with no In, such forms nearly always lie over their site's form at +1 in HSE06, even with the Fermi level at the conduction edge.", "The film doesn't go back once this defect is undone, so its changes include a lasting rearrangement."], "atoms": [{"line": "O 1s of atom 78", "is": "a hydroxyl's O", "neighbours_(and_how_many_O_each_metal_has)": "In at 2.24 Å (5 O), In at 2.33 Å (6 O), In at 2.34 Å (6 O); H at 0.971 Å", "from_the_defect_Å": 0.97, "in_the_perfect_film": "In at 2.10 Å (5 O), In at 2.16 Å (6 O), In at 2.19 Å (6 O)", "moved_from_there_Å": 0.35, "initial-state_shift_in_r²SCAN_eV": 1.03, "of_which_the_change_from_the_perfect_film_eV": 1.46, "shift_with_the_hole_eV": {"r²SCAN": 1.63, "LAK": 1.78, "HSE06": 1.6}}, {"line": "In 3d of atom 44", "is": "a metal with a share of the trapped electrons", "neighbours": "O at 2.15, 2.24, 2.24 and 2.34 Å; nearest metal In at 3.10 Å", "from_the_defect_Å": 3.28, "in_the_perfect_film": "O at 2.08, 2.11, 2.12, 2.19 and 2.20 Å; nearest metal In at 3.07 Å", "moved_from_there_Å": 0.37, "s_electrons_gained_in_r²SCAN": 0.16, "initial-state_shift_in_r²SCAN_eV": 0.42, "of_which_the_change_from_the_perfect_film_eV": 0.18, "shift_with_the_hole_eV": {"r²SCAN": -0.58, "LAK": -0.6, "HSE06": -0.71}}], "other_atoms_within_4_Å": {"columns": "the atom (and its neighbours), its distance from the defect in Å, its initial-state shift in r²SCAN, and the change in that from the perfect film, in eV", "rows": ["O 131 (In3, was In4) 2.04 0.10 0.17", "O 94 (In4) 2.50 -0.13 -0.17", "In 23 (6 O) 2.51 0.09 0.27", "In 69 (5 O) 2.58 0.19 0.03", "In 28 (6 O) 2.64 0.06 0.28", "In 35 (5 O) 2.73 0.58 0.04", "O 153 (In4) 2.82 0.09 0.11", "O 167 (In3) 2.85 0.06 -0.07", "In 68 (5 O, was 6 O) 2.99 0.06 0.33", "O 148 (In4) 3.20 0.15 -0.33", "In 64 (5 O) 3.25 0.25 0.14", "O 117 (In4) 3.31 0.24 -0.10", "O 106 (In4) 3.65 0.16 0.11", "O 124 (In4) 3.65 0.72 -0.01", "O 75 (In4) 3.70 -0.22 0.16", "O 171 (In3) 3.75 0.01 0.09", "In 33 (5 O, was 6 O) 3.89 -0.07 0.00", "O 169 (In4) 3.92 0.20 0.08", "O 112 (In4, was In3) 3.92 0.60 0.11", "O 103 (In4, was In3) 3.95 -0.32 -0.42"]}, "initial-state_shifts_in_r²SCAN_of_the_cell's_107_O_other_than_a_hydroxyl's": {"mean_change_from_the_perfect_film_of_the_13_within_4_Å_eV": -0.02, "greatest_eV": {"here": 0.96, "at_the_same_sites_in_the_perfect_film": 1.03}, "number_over_+0.8_eV": {"here": 1, "at_the_same_sites_in_the_perfect_film": 1}}, "rough_addition_to_the_shifts_beside_the_defect_if_it_were_alone,_with_no_background_or_free_carriers,_as_a_point_charge_in_the_film's_calculated_static_permittivity_eV": -0.16, "mean_seconds_for_one_hole_on_16_vCPUs,_with_the_last_two_starting_from_r²SCAN's_orbitals": {"the start in PBEsol": 202, "r²SCAN": 280, "LAK": 416, "HSE06": 1663}, "run_times": ["r²SCAN ground state, with core levels and field gradients, in VASP, 2 runs (180 to 181 atoms): 531 to 634 s each on 16 vCPUs (AMD EPYC, Intel Xeon).", "single points with a core hole in r²SCAN, then LAK, then HSE06, in VASP, 2 runs (181 atoms): 2,374 to 2,753 s each on 16 vCPUs (AMD EPYC, Intel Xeon).", "LAK ground state, with core levels and field gradients, in VASP (181 atoms): 774 s on 16 vCPUs (AMD EPYC).", "HSE06 ground state, with core levels and field gradients, in VASP (181 atoms): 2,106 s on 16 vCPUs (AMD EPYC)."]}